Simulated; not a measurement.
{"formula": "Hf2TiZn6", "space_group": "P6/mmm", "property": "relaxed structure and formation energy", "method": {"name": "r²SCAN", "program": "dft", "known_error": "On alloys and other crystals with few anions or none in our tests, it missed measured formation enthalpies by 0.05 eV per atom and volumes by 1.5% on average. Its competing phases and elements may have used any of our builds. Put on one zero, their energies agreed within 0.13 meV per atom in nine of ten, but about one magnetic run in fifty ended in another state."}, "notes": ["A learned potential took the relaxation's first steps, and DFT finished it. No distortion of lower symmetry was looked for, except any that an order of spins or orbitals brings, so the crystal may be unstable against one.", "The values with spin–orbit coupling rest on a further run, with no atom moved and the spins started along c. All the others leave it out.", "The hull is built from a list of measured and predicted phases of these elements, in the same method. Most of those were relaxed by a learned potential and then loosely by DFT, which in a few left the potential's cell as it was.", "In our tests the cohesive energies of 22 transition metals missed by 0.4 eV per atom on average, and a compound carries its elements' errors in proportion.", "The states at the Fermi level are averaged over about 0.1 eV.", "The formation energy is relative to hcp Hf, ω-Ti (lower in r²SCAN than its usual form) and hcp Zn.", "Our list of phases has no other structure of this formula, so none was compared.", "r²SCAN can give a metal moments that are too large, or that the real one lacks, and can choose the wrong order."], "caution": "Some of these results are doubtful; see the notes after them.", "values": {"formation_energy_eV_per_atom": -0.25, "energy_above_hull_meV_per_atom": 40, "cohesive_energy_eV_per_atom": 3.17, "band_gap_eV": 0.0, "states_at_fermi_level_per_eV_per_atom": 0.64, "unenhanced_sommerfeld_coefficient_mJ_per_K2_per_mol_of_atoms": 1.51, "density_g_per_cm3": 9.17, "volume_Å3_per_atom": 16.04, "magnetic_order": "antiferromagnetic", "kind_of_order_is_decided_in_this_method": false, "net_moment_μB_per_formula_unit": 0.0, "formation_energy_with_spin_orbit_eV_per_atom": -0.25, "band_gap_with_spin_orbit_eV": 0.0, "states_at_fermi_level_with_spin_orbit_per_eV_per_atom": 0.63, "dimensions_of_bonding": 3, "is_polar": false, "nearest_neighbours_Å": {"Zn–Zn": 2.44, "Ti–Zn": 2.88, "Hf–Zn": 2.91}, "neighbours": {"Hf": "12 Zn at 2.91 Å and 2 Hf at 3.06 Å", "Ti": "12 Zn at 2.88 Å and 2 Ti at 3.06 Å", "Zn": "5 Zn (2 at 2.44, 1 at 2.50 and 2 at 3.06 Å), 2 Ti at 2.88 Å and 4 Hf at 2.91 Å"}, "lowest_mixture_of_other_formulas": [{"formula": "HfZn2", "space_group": "Fd-3m", "share_of_atoms": 0.556, "formation_energy_eV_per_atom": -0.288, "structure_is_from": "the Materials Project"}, {"formula": "HfTi3Zn8", "space_group": "P3m1", "share_of_atoms": 0.444, "formation_energy_eV_per_atom": -0.294, "structure_is_from": "Alexandria"}], "energy_above_that_mixture_meV_per_atom": 40}, "structure": {"cell": {"a": 7.381, "c": 3.06}, "sites": [["Hf", "2c", "1/3", "2/3", 0], ["Ti", "1a", 0, 0, 0], ["Zn", "6k", 0.3303, 0, 0.5]], "relaxed_in": "r²SCAN", "before_relaxation": {"source": "a calculated one from the Alexandria database", "space_group": "P6/mmm", "cell": {"a": 7.473, "c": 3.06}, "sites": [["Hf", "2c", "1/3", "2/3", 0], ["Ti", "1a", 0, 0, 0], ["Zn", "6k", 0.3298, 0, 0.5]]}}, "notes_on_the_results": {"notes": ["The magnetic order is undecided, since the lowest states are too close to rank with confidence."]}, "run_times": {"relaxation_and_ground_state": ["The learned potential PET-MAD, first guess at the structure, which DFT may not use (9 atoms): 14 s on 4 vCPUs (AMD EPYC).", "r²SCAN single point, 7 runs (9 atoms): from 9 s (72 k-points, spin-polarised) to 48 s (784 k-points, spin-polarised) on 4 vCPUs (AMD EPYC), summing to 2.9 min.", "r²SCAN single point, 5 runs (spin-polarised): from 25 s (18 atoms, 216 k-points, light settings) to 1.7 min (36 atoms, 192 k-points) on 16 vCPUs (AMD EPYC), summing to 5.7 min.", "r²SCAN relaxation, 5 runs (spin-polarised): from 14 s (9 atoms, 300 k-points, 5 steps) to 2.2 min (36 atoms, 192 k-points, 4 steps) on 16 vCPUs (AMD EPYC), summing to 3.8 min.", "r²SCAN single point, 2 runs (spin-polarised, light settings): 77 s (36 atoms, 75 k-points) and 1.7 min (18 atoms, 216 k-points) on 16 vCPUs (AMD EPYC).", "r²SCAN single point (18 atoms, 150 k-points, spin-polarised, light settings): 2.4 min on 4 vCPUs (AMD EPYC).", "r²SCAN single point with band energies (36 atoms, 192 k-points, bands at 105 k-points, spin-polarised): 3.0 min on 16 vCPUs (AMD EPYC).", "r²SCAN single point with density of states (36 atoms, 42 k-points, 336-point k-mesh for the density of states, spin-polarised): 99 s on 16 vCPUs (AMD EPYC).", "r²SCAN+SOC single point with density of states (36 atoms, 42 k-points, 336-point k-mesh for the density of states): 6.3 min on 16 vCPUs (AMD EPYC).", "Together these used 6.6 vCPU-hours."]}}